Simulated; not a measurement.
{"formula": "FePd", "space_group": "P4/mmm", "property": "surface energy and work function", "of": {"face": "(1 0 1)", "termination": "FePd, with FePd at 2.19 Å beneath it as cut"}, "method": {"name": "r²SCAN on a slab", "program": "dft", "known_error": "In our r²SCAN tests on four faces of Fe and Ni, work functions were 0.25 to 1.0 eV too low, and Fe's mean surface energy matched measurement; other magnets' are untested."}, "notes": ["The slab was started in the crystal's magnetic order, and no other was tried at the face.", "The surface stress is rough: in our test on one face of a metal, it went from 0.8 to 1.9 N/m with the mesh and the thickness.", "The moments are sizes, for each element's outermost atoms, however deep those lie. Each is within a sphere whose radius is about 0.4 of its atom's shortest bond, so a change in that bond at the face changes the value by that alone.", "The cut breaks 32.0 Fe–Pd (2.68 Å), 8.0 Fe–Fe (2.71 Å) and 8.0 Pd–Pd (2.71 Å) bonds per nm², for the two new faces together.", "The slab is bare and stoichiometric. A learned potential (PET-OMat) chose its cut and starting positions, from which r²SCAN relaxed it. A reconstruction may have been missed, and no other thickness was tried.", "The remaining notes are on the crystal's structure and ground state.", "r²SCAN puts the magnetic metals Cr, Fe and Co too low in energy beside many of their compounds, so one that has been made can seem unstable, most of all where that element is among its competing phases.", "r²SCAN can give a metal moments that are too large, or that the real one lacks, and can choose the wrong order."], "structure": {"cell": {"a": 2.706, "c": 3.738}, "sites": [["Fe", "1a", 0, 0, 0], ["Pd", "1d", 0.5, 0.5, 0.5]], "relaxed_in": "r²SCAN", "starting_structure": "a calculated one from the Materials Project", "slab": {"atoms": 14, "thickness_A": 15.3, "surface_cell": {"a": 2.71, "b": 4.62, "gamma": 90.0}}}, "values": {"surface_energy_J_per_m2": 1.79, "work_function_eV": 4.61, "tensile_surface_stress_averaged_over_directions_N_per_m": 1.1, "outer_atoms_move_out_from_slab_middle_A": {"Pd": 0.01, "Fe": -0.12}, "moment_within_spheres_of_topmost_atoms_μB": {"Pd": 0.31, "Fe": 3.26}, "their_moment_within_spheres_in_the_crystal_μB": {"Pd": 0.37, "Fe": 3.26}}, "ground_state": {"method": "r²SCAN", "program": "dft", "energy_above_hull_meV_per_atom": 3, "magnetic_order": "ferromagnetic"}, "run_times": {"this_property": ["The learned potential PET-OMat, first guess at the structure, which DFT may not use (2 atoms): 14 s on 4 vCPUs (AMD EPYC).", "The learned potential PET-OMat, screening and relaxations of candidate slabs, 3 runs (at most 96 atoms): from 18 s (1 face) to 64 s (12 faces) on 16 vCPUs, summing to 1.7 min.", "r²SCAN relaxation in a fixed cell, 4 runs (spin-polarised, cell with vacuum): from 52 s (8 atoms, 196 k-points, 3 steps) to 5.8 min (24 atoms, 70 k-points, 5 steps) on 16 vCPUs (AMD EPYC), summing to 14 min.", "r²SCAN single point, 3 runs (spin-polarised, cell with vacuum): from 2.3 min (24 atoms, 160 k-points) to 2.8 min (14 atoms, 240 k-points) on 16 vCPUs, summing to 7.8 min.", "r²SCAN single point, 5 runs (spin-polarised): from 52 s (2 atoms, 7,200 k-points) to 4.0 min (4 atoms, 3,840 k-points) on 4 vCPUs, summing to 11 min.", "Together these used 6.9 vCPU-hours.", "These runs were for 4 cuts of its faces together."]}}